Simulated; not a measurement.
{"material": "amorphous Hf₄₆La₃₄Al₂₀ oxynitride with 12% N", "family": "amorphous high-κ oxides", "design": {"base": "Hf", "second": "La", "second_percent": 34, "third": "Al", "third_percent": 20, "fourth": null, "fourth_percent": 0, "nitrogen": 12}, "nominal_atomic_percent": {"Al": 7.6, "Hf": 17.48, "La": 12.92, "N": 7.44, "O": 54.57}, "method": "One cell of this glass, which learned potentials quenched from the melt and DFT then relaxed. One cell's values scatter about the glass's. Springs kept the hot anions from pairing. So fast a quench leaves more disorder than a real glass has, and the composition may really crystallise or unmix. VASP then calculated the cells in r²SCAN+rVV10 at one k-point, without spin. A cell counts as relaxed if no force is over 0.15 eV/Å. A learned potential proposes how the ions follow a strain or a field, and directions in which it slides are pinned. That can leave one cell's modulus a fifth too high. The moduli are Voigt's averages, an upper bound. Neighbours are counted within 1.32 times the cation's usual distance to its three nearest anions, and their means are over the cations. The mean bond length averages each kind of bond's median. The formation energy is from the elements' crystals and molecules, whose runs had their own cutoff and k-meshes, with no correction. The electrons' responses are plain r²SCAN's. The spectrum is of independent electrons on a finer mesh, with the empty bands raised by HSE06's shift. Tauc's line is fitted where α is 30,000 to 200,000 per cm, and no gap is given where it ends well below the cells' lowest transitions. The index is at 633 nm, from ε∞ in a finite field, with that spectrum's dispersion.", "check_against_measurements": {"summary": "Against measurements on dense films and bulk glasses of oxides and oxynitrides, this method's mean error, and its root-mean-square error in a change, were: density 1% low and 5% (45 cases); Young's modulus 18% low and 21% (29 cases); index 1% high and 3% (34 cases); dielectric constant κ 3% low and 37% (76 cases); Tauc gap 13% low and 23% (31 cases, and 1 with no value). Over amorphous materials of all sorts, they were 1% high and 2% for 50 bond lengths, and 1% high and 13% for 53 coordination numbers. No formation energy or thermal conductivity was compared.", "properties": {"density": {"bar": "met", "least_change_taken_as_resolved": "12%"}, "Young's modulus": {"bar": "missed, with an error in a change of 21% (23% among films), against a bar of 11% and 64% for predicting no change", "least_change_taken_as_resolved": "26%"}, "refractive index": {"bar": "missed, with an error in a change of 4.1% among films, against a bar of 3.5% and 19% for predicting no change", "least_change_taken_as_resolved": "7%"}, "dielectric constant κ": {"bar": "missed, with an error in a change of 37% (45% among films), against a bar of 15% and 90% for predicting no change", "least_change_taken_as_resolved": "57%"}, "Tauc gap": {"bar": "missed, with an error in a change of 23%, against a bar of 9% and 39% for predicting no change", "least_change_taken_as_resolved": "26%"}, "mean bond length": {"bar": "missed, with an error in a change of 2.7% among films, against a bar of 2% and 22% for predicting no change", "least_change_taken_as_resolved": "4%"}, "mean coordination number": {"bar": "missed, with an error in a change of 13% (15% among films), against a bar of 10% and 69% for predicting no change", "least_change_taken_as_resolved": "17%"}}}, "known_limit": "In the comparison with measurements, five of nine films with much La or Zr had a calculated κ of 1.6 to 1.8 times the measured one, though two of LaLuO₃ had a third too little. So a rise in κ that comes from adding either may not be real.", "atoms_in_the_cell": {"Al": 7, "Hf": 18, "La": 13, "N": 8, "O": 54}, "density_g_per_cm3": 7.568, "youngs_modulus_gpa": 129.212, "mean_coordination": 6.263, "mean_bond_length_angstrom": 2.255, "formation_energy_ev_per_atom": -3.394, "static_dielectric_constant": 22.287, "refractive_index": 2.121, "tauc_gap_ev": 4.353, "bulk_modulus_gpa": 121.27, "shear_modulus_gpa": 48.854, "electronic_dielectric_constant": 4.341, "hse06_gap_between_levels_at_gamma_ev": 4.477, "failures": [], "structure_from_the_learned_potential": {"cubic_cell_side_angstrom": 11.09, "positions_angstrom": {"Al": [[0.586, 3.793, 1.393], [1.073, 5.966, 3.726], [10.34, 8.775, 10.928], [4.617, 4.955, 9.517], [6.168, 4.934, 4.161], [5.095, 6.961, 5.729], [4.693, 9.648, 1.305]], "Hf": [[5.379, 10.654, 9.522], [10.123, 3.14, 7.311], [8.183, 2.983, 2.966], [10.576, 8.828, 2.885], [6.785, 5.595, 7.531], [1.998, 5.468, 6.907], [0.148, 8.711, 6.224], [8.977, 5.904, 2.049], [7.007, 7.705, 10.461], [8.938, 5.774, 5.315], [9.182, 0.469, 4.642], [5.946, 0.833, 4.032], [10.32, 0.845, 1.175], [0.311, 3.277, 4.12], [1.939, 10.492, 0.47], [1.31, 6.823, 0.726], [2.202, 0.62, 3.517], [7.15, 0.16, 1.073]], "La": [[7.504, 3.006, 10.461], [4.579, 5.914, 1.496], [4.262, 2.176, 1.203], [3.147, 8.352, 3.884], [6.773, 2.187, 7.014], [2.398, 0.669, 7.0], [10.086, 6.699, 8.525], [6.87, 8.328, 3.447], [1.806, 3.259, 9.559], [3.437, 7.924, 8.932], [7.047, 9.123, 6.925], [9.98, 0.009, 8.636], [3.64, 3.459, 4.994]], "N": [[6.725, 1.782, 2.271], [1.445, 4.729, 5.009], [5.862, 1.1, 10.837], [11.047, 10.474, 10.831], [7.298, 6.833, 5.887], [9.855, 1.812, 3.151], [7.903, 4.965, 3.619], [10.879, 4.973, 2.675]], "O": [[5.945, 4.042, 8.688], [3.745, 9.716, 10.816], [5.444, 6.316, 10.322], [4.017, 1.505, 3.5], [4.088, 3.977, 10.883], [0.804, 0.043, 2.214], [10.429, 9.931, 4.656], [5.078, 4.055, 3.053], [10.367, 6.795, 6.197], [5.387, 6.491, 3.972], [5.193, 8.709, 5.322], [9.531, 9.003, 7.314], [10.981, 2.537, 0.379], [0.778, 7.717, 4.235], [3.026, 7.071, 11.064], [8.814, 8.653, 10.101], [3.297, 10.521, 2.106], [5.044, 1.374, 5.813], [1.681, 2.87, 2.504], [1.441, 7.449, 7.367], [0.45, 7.704, 10.13], [6.281, 9.522, 0.302], [9.503, 1.21, 6.424], [7.516, 2.03, 4.74], [4.709, 8.13, 2.131], [2.36, 6.284, 2.54], [8.759, 2.503, 8.638], [5.214, 6.838, 7.516], [3.397, 6.404, 5.698], [5.864, 4.371, 5.838], [9.884, 3.742, 5.347], [9.111, 10.207, 2.172], [0.762, 10.228, 7.394], [3.126, 5.482, 8.704], [2.773, 3.389, 7.183], [7.427, 10.518, 4.82], [8.636, 4.747, 7.171], [2.337, 10.318, 4.893], [3.858, 10.582, 8.278], [5.864, 10.404, 2.611], [8.652, 0.979, 0.025], [8.502, 4.095, 1.168], [7.328, 6.929, 1.279], [1.231, 8.691, 1.716], [1.131, 4.876, 0.13], [1.471, 1.83, 4.985], [10.144, 7.542, 1.205], [2.477, 1.221, 10.965], [6.833, 0.117, 8.171], [0.417, 1.879, 8.192], [7.811, 6.415, 9.084], [9.2, 7.386, 3.598], [0.292, 4.652, 8.021], [5.953, 8.763, 9.021]]}}, "structure_relaxed_by_dft": {"cubic_cell_side_angstrom": 11.07, "positions_angstrom": {"Al": [[0.559, 3.775, 1.38], [1.068, 5.949, 3.702], [10.339, 8.738, 10.887], [4.614, 4.948, 9.498], [6.173, 4.932, 4.15], [5.14, 6.915, 5.737], [4.663, 9.637, 1.309]], "Hf": [[5.375, 10.631, 9.514], [10.102, 3.145, 7.29], [8.146, 3.003, 2.955], [10.616, 8.865, 2.852], [6.803, 5.572, 7.535], [1.98, 5.473, 6.893], [0.148, 8.733, 6.194], [8.967, 5.916, 2.038], [7.01, 7.684, 10.444], [8.953, 5.796, 5.282], [9.14, 0.466, 4.616], [5.909, 0.839, 4.035], [10.292, 0.849, 1.174], [0.299, 3.262, 4.104], [1.934, 10.466, 0.454], [1.353, 6.803, 0.706], [2.165, 0.612, 3.501], [7.148, 0.122, 1.102]], "La": [[7.458, 2.965, 10.456], [4.61, 5.917, 1.498], [4.242, 2.17, 1.227], [3.174, 8.291, 3.94], [6.766, 2.183, 6.999], [2.376, 0.667, 6.977], [10.072, 6.7, 8.492], [6.877, 8.326, 3.443], [1.786, 3.256, 9.543], [3.425, 7.923, 8.875], [7.027, 9.116, 6.931], [9.909, 0.021, 8.627], [3.64, 3.469, 5.01]], "N": [[6.711, 1.762, 2.263], [1.435, 4.722, 5.002], [5.836, 1.083, 10.84], [11.013, 10.447, 10.828], [7.289, 6.826, 5.875], [9.827, 1.825, 3.142], [7.899, 4.99, 3.608], [10.862, 4.951, 2.667]], "O": [[5.937, 4.022, 8.663], [3.732, 9.687, 10.791], [5.479, 6.279, 10.309], [3.986, 1.507, 3.529], [4.111, 3.968, 10.869], [0.726, 11.014, 2.262], [10.408, 9.934, 4.64], [5.106, 4.041, 3.037], [10.393, 6.805, 6.182], [5.387, 6.484, 3.957], [5.176, 8.675, 5.336], [9.494, 9.005, 7.269], [10.923, 2.535, 0.361], [0.775, 7.706, 4.189], [3.063, 7.031, 11.007], [8.809, 8.632, 10.063], [3.28, 10.571, 2.069], [5.018, 1.371, 5.835], [1.641, 2.792, 2.471], [1.487, 7.465, 7.324], [0.478, 7.681, 10.096], [6.256, 9.489, 0.326], [9.469, 1.22, 6.396], [7.483, 2.044, 4.721], [4.668, 8.13, 2.15], [2.372, 6.248, 2.526], [8.738, 2.522, 8.618], [5.237, 6.826, 7.53], [3.439, 6.341, 5.694], [5.87, 4.388, 5.832], [9.856, 3.748, 5.324], [9.028, 10.21, 2.207], [0.752, 10.205, 7.415], [3.128, 5.462, 8.674], [2.759, 3.364, 7.179], [7.375, 10.508, 4.83], [8.647, 4.774, 7.152], [2.294, 10.281, 4.875], [3.858, 10.559, 8.258], [5.816, 10.392, 2.623], [8.628, 0.953, 0.024], [8.457, 4.116, 1.154], [7.317, 6.945, 1.292], [1.289, 8.664, 1.686], [1.12, 4.859, 0.128], [1.451, 1.828, 4.976], [10.153, 7.54, 1.204], [2.432, 1.231, 10.948], [6.863, 0.117, 8.188], [0.404, 1.879, 8.172], [7.832, 6.371, 9.104], [9.199, 7.387, 3.588], [0.289, 4.658, 8.003], [5.948, 8.742, 9.024]]}}, "run_times": ["melt and quench on the learned potential PET-MAD-S 1.6 (with VASP's single points, to correct its pressure), 6 runs (100 atoms): 7,137 to 9,161 s each on 4 vCPUs (AMD EPYC).", "r²SCAN+rVV10 relaxation in VASP, 6 runs (100 atoms): 423 to 1,418 s each on 16 vCPUs (AMD EPYC, Intel Xeon).", "r²SCAN response to a field in VASP, 4 runs (100 atoms): 1,482 to 2,861 s each on 16 vCPUs (AMD EPYC, Intel Xeon).", "r²SCAN+rVV10 force constants in VASP, 4 runs (100 atoms): 850 to 1,511 s each on 16 vCPUs (AMD EPYC).", "r²SCAN+rVV10 elastic constants in VASP, with no result: 3,236 s on 16 vCPUs (Intel Xeon).", "HSE06 levels in VASP, 4 runs (100 atoms): 376 to 821 s each on 16 vCPUs (AMD EPYC, Intel Xeon).", "r²SCAN optical spectrum in VASP, 4 runs (100 atoms): 814 to 1,515 s each on 16 vCPUs (AMD EPYC).", "r²SCAN+rVV10 elastic constants in VASP, 5 runs (100 atoms): 1,217 to 1,998 s each on 16 vCPUs (AMD EPYC, Intel Xeon)."]}